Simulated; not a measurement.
{"formula": "Tl2Mn(H2P2O7)2·2H2O", "space_group": "P-1", "property": "lattice thermal conductivity", "of": {"temperature_K": 600}, "method": {"name": "the phonons' Boltzmann equation with three-phonon, four-phonon and isotope scattering but none by spins, and wave-like tunnelling between branches, on forces from r²SCAN+U", "program": "The DFT code, phono3py 4.13 and FourPhonon 1.3, with our own scripts for the force constants", "known_error": "In our tests near 300 K, some in PBEsol, crystals that were too anharmonic for this method or had imaginary modes came out at 0.3 to 4 times the measured value."}, "notes": ["The crystal is taken as perfectly ordered, and any mixing of its elements on one kind of site, as in a solid solution, would usually lower the conductivity, and greatly if their masses differ widely.", "The forces are those of the ferromagnetic state that was calculated, at 0 K. Heat that the spins carry is left out, and so is their scattering of phonons. That scattering would lower the lattice's part, above all where the spins are disordered. In our test at 300 K, MnF₂, MnO and MnTe, and NiO and Fe₂O₃ with a U, came out at 0.7 to 1.4 times their measured conductivities, but Cr₂O₃ at 3.4 times.", "Wavevectors q are in the reciprocal axes of the conventional cell.", "The vibrations are calculated without spin–orbit coupling, which can shift them with such heavy atoms.", "The remaining notes are on the crystal's structure and ground state.", "In our tests on oxides of divalent Mn or Ni, the gap in r²SCAN with a U was mostly too narrow, by up to 1.8 eV.", "With spin–orbit coupling a gap in r²SCAN+U is usually too narrow, so it needn't be nearer the real one than the gap without.", "r²SCAN+U can choose the wrong magnetic order, or give one to a crystal that really has none."], "caution": "Some of these results are doubtful; see the notes after them.", "values": {"conductivity_W_per_m_K": null}, "structure": {"cell": {"a": 6.931, "b": 7.542, "c": 7.749, "alpha": 80.22, "beta": 72.51, "gamma": 84.37}, "sites": [["Tl", "2i", 0.3914, 0.7667, 0.2017], ["Mn", "1a", 0, 0, 0], ["H", "2i", 0.1104, 0.3254, 0.7804], ["H", "2i", 0.1249, 0.1936, 0.6383], ["H", "2i", 0.2376, 0.4542, 0.034], ["H", "2i", 0.4433, 0.2376, 0.4175], ["P", "2i", 0.1697, 0.2292, 0.2579], ["P", "2i", 0.2489, 0.6884, 0.7466], ["O", "2i", 0.0527, 0.2183, 0.7626], ["O", "2i", 0.0695, 0.7377, 0.6504], ["O", "2i", 0.2016, 0.1063, 0.1163], ["O", "2i", 0.2256, 0.4958, 0.8409], ["O", "2i", 0.2538, 0.1624, 0.4156], ["O", "2i", 0.2465, 0.8245, 0.8682], ["O", "2i", 0.2539, 0.4181, 0.1631], ["O", "2i", 0.4344, 0.7036, 0.5722]], "relaxed_in": "r²SCAN+U (U = 1.7 eV on Mn)", "starting_structure": "a calculated one from the Materials Project"}, "ground_state": {"method": "r²SCAN+U", "program": "dft", "energy_above_hull_meV_per_atom": 0, "magnetic_order": "ferromagnetic", "kind_of_order_is_decided_in_this_method": false}, "notes_on_the_results": {"notes": ["The conductivity isn't settled, since the calculation gives its phonons a mean width of 25.3% of their frequencies, counting none as over 100%, which is too wide for the method, whose limit is 8%. That width may be the method's error, since the crystal has stiff bonds, with phonons up to 3440 cm⁻¹, and where such bonds swing, as in a molecular ion, this method can overstate four-phonon scattering. Without four-phonon scattering, whose calculated rates are unsure once they are so high, the mean width would be 7.9%. The fitted force constants give no imaginary phonon.", "The solution itself came to 1.30 W/(m K), as a mean over directions. That and the figures below may be far off, and count as no values. In our tests, crystals that were too anharmonic mostly came out at 0.4 to 0.9 times their measured conductivities, but CuI at 4 times. The force constants were fitted to the forces in 142 randomly displaced supercells, with Born charges found by perturbation theory with PBEsol+U, on the crystal as relaxed in that, with a U of 3.9 eV on Mn.", "By direction, the solution came to 1.32 W/(m K) along a, 1.18 along b and 1.58 along c, and its principal values are 0.89, 1.31 and 1.69. The lowest lies 41° from the normal to a and c.", "The heat capacity is 2.57 MJ/(m³ K). In displacements as large as classical thermal motion's, the cubic forces are 22% of the harmonic ones. The strongest bonds set that figure, which says little of a loosely held atom. Over all the modes, most of which carry little heat, the phonons' widths are on average 25.3% of their frequencies, and would be 7.9% without four-phonon scattering. Four-phonon collisions make 42% of the scattering of those that carry the heat.", "Half of the heat is carried by phonons below 50 cm⁻¹, and nine tenths below 478, in a spectrum that reaches 3440 and whose widest gap runs from 1663 to 2529. Half is carried by free paths of over 0.43 nm, in modes that hold 3.3% of the heat capacity. Half is carried by phonons that are faster than 1.2 km/s, and half by those that live longer than 0.44 ps. These medians follow whichever modes still carry the heat, so more scattering can raise them.", "By frequency, in steps of 200 cm⁻¹ from zero, the shares of the heat are 72, 12, 9, 0, 1 and 4%, with 1% above 1200. By branch, counted from the lowest at each wavevector, the first 6 carry 19, 21, 4, 3, 2 and 1%, and the other 87 together 51%.", "These are the 8 modes with the largest shares of the heat on this mesh of 175 wavevectors, each with its number of equivalent wavevectors, its frequency, speed and lifetime, and their joint share: branch 2 at q = (1/7, 0, 0), ×2, 12 cm⁻¹, 2.0 km/s, 4.6 ps, 3.0%; branch 2 at q = (0, 1/5, 0), ×2, 13 cm⁻¹, 1.4 km/s, 5.6 ps, 2.6%; branch 1 at q = (0, 1/5, 0), ×2, 10 cm⁻¹, 2.7 km/s, 1.4 ps, 2.3%; branch 1 at q = (0, 1/5, 1/5), ×2, 15 cm⁻¹, 1.9 km/s, 3.0 ps, 2.1%; branch 2 at q = (1/7, −1/5, 0), ×2, 19 cm⁻¹, 2.2 km/s, 2.5 ps, 2.0%; branch 2 at q = (0, 0, 1/5), ×2, 12 cm⁻¹, 0.96 km/s, 9.7 ps, 1.9%; branch 2 at q = (1/7, 1/5, 0), ×2, 23 cm⁻¹, 1.8 km/s, 3.1 ps, 1.8%; branch 1 at q = (1/7, 0, 0), ×2, 9 cm⁻¹, 1.3 km/s, 5.4 ps, 1.6%. The modes nearest Γ also stand for the longer waves that the mesh misses, so their shares, and those of the lowest frequencies, depend on the mesh. The four-phonon rates are sampled at random, so the lifetime and share of a mode that is scattered mostly that way can be far off.", "It would be 9% higher without four-phonon scattering, the same with one isotope of each element, and the same by relaxation times. Tunnelling between modes gives 91% of it, or 1.2 W/(m K), which is left out of the shares of the heat above. In grains of 100 nm, whose walls scatter every phonon, it is 1.29 W/(m K), or 99% as much. That includes 1.2 W/(m K) of tunnelling, which was calculated again with the walls' scattering added to the modes' widths. Of the heat in those grains, tunnelling aside, half is carried below 54 cm⁻¹ and nine tenths below 479, and the lowest three branches carry 42%. With tunnelling, the conductivity within such a grain is 1.31 W/(m K) along a, 1.18 along b and 1.58 along c. Tunnelling isn't calculated again for the mean values without four-phonon scattering and with one isotope of each element, but is held at 1.2 W/(m K).", "By the fitted force constants, the lowest optical mode at Γ is 29 cm⁻¹, with 98% of its kinetic energy on Tl; and the lowest mode of the waves that double the cell, at q = (0, 0, 1/2), is 16 cm⁻¹, moving the atoms mostly along a, with 56% of its kinetic energy on Tl, 25% on O and 12% on P. Under 40 cm⁻¹ the fit can be off by tens of cm⁻¹, and can hide a weak instability. A mode can be low because its atoms are heavy, so these shares needn't show which atom is held most loosely.", "At 600 K its phonons are strongly damped. Heat then also shifts their frequencies, which is left out, and can change the value by a third or more. The widths and the four-phonon share may be too high, and the conductivity too low, since the crystal has stiff bonds, with phonons up to 3440 cm⁻¹, and where such bonds swing, as in a molecular ion, this method can overstate four-phonon scattering. Hydrogen's zero-point motion is large, and its effect on the force constants is left out. In our test, r²SCAN gave LiH 1.5 times its measured conductivity, and NaH 3 times a pressed pellet's.", "A separate calculation of its harmonic spectrum, by frozen waves, found no imaginary mode at its own wavevectors.", "The remaining notes are on the crystal's structure and ground state.", "The magnetic order is undecided, since the lowest states are too close to rank with confidence."]}, "run_times": {"this_property": ["Drawing of randomly displaced supercells: 5 s on 4 vCPUs (AMD EPYC).", "r²SCAN+U single point, 146 runs (spin-polarised): from 8 s (93 atoms, 4 k-points) to 63 s (155 atoms, 2×2×2 k-mesh) on 16 vCPUs (AMD EPYC), summing to 55 min.", "PBEsol+U single point (31 atoms, 36 k-points, spin-polarised): 12 s on 16 vCPUs (AMD EPYC).", "PBEsol+U relaxation, 2 runs (31 atoms, spin-polarised): 31 s (120 k-points, 2 steps) and 42 s (36 k-points, 14 steps) on 16 vCPUs (AMD EPYC).", "PBEsol+U single point with band energies, 4 runs (31 atoms, 120 k-points, spin-polarised): from 27 s (bands at 15 k-points) to 46 s (bands at 107 k-points) on 16 vCPUs (AMD EPYC), summing to 2.5 min.", "PBEsol+U DFPT permittivity and Born charges with their ground state (31 atoms, 36 k-points, further k-points of its own for the field's response, spin-polarised): 61 s on 16 vCPUs (AMD EPYC).", "phono3py and FourPhonon, phonon Boltzmann transport with three-phonon scattering and randomly sampled four-phonon processes, after a fit of force constants to given forces (31 atoms, 175 three-phonon q-points): 30 min on 32 vCPUs (AMD EPYC).", "Together these used 32 vCPU-hours."]}}